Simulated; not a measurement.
{"formula": "TlAg2InTe4", "space_group": "I-4", "property": "spin–orbit splittings at the band edges", "method": {"name": "r²SCAN with spin–orbit coupling", "program": "dft", "known_error": "In our tests on 11 semiconductors with no atom heavier than tellurium, r²SCAN's split-off energies were typically 5% under the measured ones (in Carrier and Wei, arXiv:cond-mat/0403409), while its gaps are usually too narrow, and its spin splittings have had only one test against measurement (Sakano et al., arXiv:1205.3005)."}, "notes": ["The bands, and so the gap, were made self-consistent with spin–orbit coupling, with no atom moved.", "The remaining notes are on the crystal's structure and ground state.", "r²SCAN+rVV10 puts Cu's and Ag's filled d levels too high, so such a compound's gap is typically 0.6 to 1.1 eV too narrow, and can close."], "structure": {"cell": {"a": 6.491, "c": 12.912}, "sites": [["Tl", "2a", 0, 0, 0], ["Ag", "2b", 0, 0, 0.5], ["Ag", "2c", 0, 0.5, 0.25], ["In", "2d", 0, 0.5, 0.75], ["Te", "8g", 0.2402, 0.245, 0.3727]], "relaxed_in": "r²SCAN+rVV10", "starting_structure": "a calculated one from the Open Quantum Materials Database"}, "values": {"r²SCAN_gap_without_the_coupling_eV": 0.08, "r²SCAN_gap_with_the_coupling_eV": 0.0}, "ground_state": {"method": "r²SCAN+rVV10", "program": "dft", "energy_above_hull_meV_per_atom": 48, "magnetic_order": "none"}, "notes_on_the_results": {"notes": ["With the coupling any gap is under 0.05 eV in this functional, so there are no band edges to tell of.", "HSE06 with the coupling keeps a gap, of 0.22 eV."]}, "run_times": {"this_property": ["r²SCAN single point, 2 runs (8 atoms): 16 s (32 k-points) and 72 s (432 k-points) on 4 vCPUs (Intel Xeon).", "r²SCAN single point with band energies (8 atoms, 200 k-points, bands at 126 k-points): 14 s on 16 vCPUs (Intel Xeon).", "r²SCAN single point with band energies, 3 runs (8 atoms, 200 k-points, bands at 3 k-points): 26 to 41 s each on 4 vCPUs (Intel Xeon), summing to 95 s.", "r²SCAN+SOC single point with band energies (8 atoms, 5×5×5 k-mesh, with a search for the band edges over many further k-points): 61 s on 16 vCPUs (Intel Xeon).", "Together these used 32 vCPU-minutes."]}}